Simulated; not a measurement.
{"formula": "Na2Ge2S5", "space_group": "Cmcm", "property": "orbital make-up of the electronic states", "method": {"name": "r²SCAN, with Löwdin's projections of the states", "program": "our DFT code", "known_error": "In our tests on 61 crystals, our DFT code and VASP agreed within 0.05 eV on a centre and 1 point on a share nine times in ten, but another choice of orbitals often changes a share by 10 to 60% of itself, and typically moves a centre by 0.1 eV, or by 0.3 for an early metal's d and 0.7 for a metal's p."}, "notes": ["Our DFT code projects the states on free atoms' orbitals, made orthogonal by Löwdin's method, and our own script averages over energy, so counts and shares are approximate.", "A shell's centre is the mean energy of the middle 80% of its filled states, over all its element's atoms, and its marks are the means around their 10% and 90% points. Its count includes its share of the bonds, so a formally empty shell has one too.", "Energies are from the valence-band top, and states are counted down to −17 eV. A shell may have gaps between its marks, so its centre is a mean and needn't be a level. Weight in a distant band can pull a mark far out, and the centre too.", "The shares of the highest filled and the lowest empty state are means over any states that are degenerate with them. Those within 0.3 eV can differ, since a flatter band nearby can outweigh that state.", "The rest of the states lies in shells that aren't named, such as most elements' outer s, or in no orbital, as between the atoms. Most metals' empty p shells aren't projected on, so their neighbours' counts and shares take in part of that weight.", "The remaining notes are on the crystal's structure and ground state.", "A real form can lie above another if it is made at high pressure or temperature. DFT can also misrank two forms, as r²SCAN puts rutile above anatase, and hcp Co above bcc.", "The gap in r²SCAN is typically 20 to 30% too narrow, by our tests."], "caution": "The crystal's structure or ground state is in some doubt; see the notes after the results.", "values": {"filled_shells": {"Ge 4s": {"electrons_per_atom": 1.2, "centre_eV": -9.72, "lower_mark_eV": -14.1, "upper_mark_eV": -5.6}, "Ge 4p": {"electrons_per_atom": 2.2, "centre_eV": null, "lower_mark_eV": null, "upper_mark_eV": -1.9}, "S 3p": {"electrons_per_atom": 4.7, "centre_eV": -1.72, "lower_mark_eV": -5.0, "upper_mark_eV": -0.3}}, "shares_within_0.3_eV_of_the_valence_band_top_percent": {"S 3p": 96, "Ge 4p": 1, "the rest": 3}, "shares_within_0.3_eV_of_the_conduction_band_bottom_percent": {"S 3p": 47, "Ge 4s": 30, "Ge 4p": 6, "the rest": 17}, "shares_of_the_highest_filled_state_percent": {"S 3p": 98, "the rest": 2}, "shares_of_the_lowest_empty_state_percent": {"S 3p": 47, "Ge 4s": 32, "Ge 4p": 4, "the rest": 16}}, "structure": {"cell": {"a": 12.898, "b": 12.924, "c": 10.589}, "sites": [["Na", "8e", 0.1486, 0, 0], ["Na", "8g", 0.1635, 0.2524, 0.25], ["Ge", "8f", 0, 0.2554, 0.5807], ["Ge", "8g", 0.1384, 0.546, 0.25], ["S", "4c", 0, 0.4436, 0.25], ["S", "4c", 0, 0.8462, 0.25], ["S", "8f", 0, 0.1571, 0.0829], ["S", "8g", 0.2255, 0.9522, 0.25], ["S", "16h", 0.1446, 0.3524, 0.5779]], "relaxed_in": "r²SCAN", "starting_structure": "a measured one from the Crystallography Open Database"}, "ground_state": {"method": "r²SCAN", "program": "our DFT code", "energy_above_hull_meV_per_atom": 7, "magnetic_order": "none"}, "notes_on_the_results": {"notes": ["Part of Ge 4p lies far down, among the s bands, which pull its lower mark down to −12.5 eV, and can pull its centre too, which comes out at −5.85 eV, so neither is given as a value.", "The remaining notes are on the crystal's structure and ground state.", "The crystal lies 7 meV per atom above another structure of this formula, one built by analogy with a form of Na₂Ge₂Se₅, in space group Pna2_1."]}, "run_times": {"this_property": ["Our DFT code, r²SCAN single point with density of states (36 atoms, 3×3×3 k-mesh, 6×6×6 k-mesh for the density of states): 72 s on 16 vCPUs (AMD EPYC)."]}}